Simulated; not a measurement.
{"formula": "CaCoOS", "space_group": "P6_3mc", "property": "electric field gradients and quadrupole couplings", "method": {"name": "r²SCAN", "program": "dft", "known_error": "In our tests on 74 crystals, none a known magnet or with a U, 83 quadrupole couplings lay typically 10% from the measured ones, but small ones can be far off, and in four salts with nearly degenerate d orbitals Fe's Mössbauer splittings were mostly 1.6 to 3 times too large."}, "notes": ["The gradients are for atoms at rest. Vzz is the tensor's principal value of largest size. A coupling is the size of eQVzz/h, for the isotope's tabulated quadrupole moment Q (Stone, IAEA, INDC(NDS)-0833, 2021).", "The gradients are those of the magnetic state, whose order, uneven filling of the orbitals or slight distortion can give a site a gradient or an asymmetry that the structure's symmetry forbids. Where it makes a site's atoms differ, the largest is given. An NQR line leaves out the hyperfine field of that order, which would split it.", "The remaining notes are on the crystal's structure and ground state.", "r²SCAN can choose the wrong magnetic order, or give one to a crystal that really has none."], "caution": "The crystal's structure or ground state is in some doubt; see the notes after the results.", "structure": {"cell": {"a": 3.744, "c": 10.954}, "sites": [["Ca", "2b", "1/3", "2/3", 0], ["Co", "2a", 0, 0, 0.2341], ["O", "2a", 0, 0, 0.0641], ["S", "2b", "1/3", "2/3", 0.307]], "relaxed_in": "r²SCAN", "starting_structure": "a calculated one from the Open Quantum Materials Database"}, "values": {"sites": {"Ca": {"Vzz_1e21_V_per_m2": 4.49, "asymmetry": 0.02, "isotope": "43Ca", "quadrupole_coupling_size_MHz": 4.43, "highest_NQR_line_MHz": 0.949}, "Co": {"Vzz_1e21_V_per_m2": 3.15, "asymmetry": 0.37, "Vzz_axis": "along c (towards a neighbouring O)", "isotope": "59Co", "quadrupole_coupling_size_MHz": 32.0, "highest_NQR_line_MHz": 6.75}, "O": {"Vzz_1e21_V_per_m2": 3.6, "asymmetry": 0.07, "isotope": "17O", "quadrupole_coupling_size_MHz": 2.23, "highest_NQR_line_MHz": 0.668}, "S": {"Vzz_1e21_V_per_m2": -2.41, "asymmetry": 0.17, "isotope": "33S", "quadrupole_coupling_size_MHz": 4.04, "highest_NQR_line_MHz": 2.03}}}, "ground_state": {"method": "r²SCAN", "program": "dft", "energy_above_hull_meV_per_atom": 0, "magnetic_order": "antiferromagnetic"}, "notes_on_the_results": {"notes": ["By Löwdin's projections, Co's d orbitals hold 7.46 electrons, and dxy + dx²−y² − (dxz + dyz)/2 − dz² is +0.31, with z along the axis of Vzz. These counts move charge from anions to cations, so they compare only between sites with like neighbours, and to about 0.03 electron. A positive imbalance makes Vzz more positive, but uneven p orbitals, which aren't counted, often outweigh it.", "The remaining notes are on the crystal's structure and ground state.", "A non-collinear magnetic order, of which none was calculated, is likely to be lower.", "Without a U, the gap in r²SCAN of a compound with moments on an open d shell can be several times too narrow."]}, "run_times": {"this_property": ["r²SCAN single point with electric field gradients (32 atoms, 144 k-points, spin-polarised): 78 s on 16 vCPUs (AMD EPYC).", "r²SCAN single point (32 atoms, 144 k-points, spin-polarised): 2.0 min on 16 vCPUs (Intel Xeon).", "Together these used 54 vCPU-minutes."]}}